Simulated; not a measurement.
{"material": "GaAs/Si₀.₀₃₁₂₅Ge₀.₉₆₈₇₅ on GaAs(110)", "family": "junctions between semiconductors of different families", "design": {"substrate": "GaAs", "face": "110", "first": "GaAs", "second": "Si0.03125Ge0.96875"}, "junction": "GaAs/Si₀.₀₃₁₂₅Ge₀.₉₆₈₇₅ on GaAs(110)", "substrate": "GaAs", "face": "110", "method": "VASP. Each layer is strained to the substrate's lattice and relaxed in r²SCAN+rVV10. Its band edges are HSE06's, plus the shift that spin–orbit coupling gives the valence edge in r²SCAN. A superlattice of the two, relaxed in r²SCAN, lines them up. An alloy's conduction edge is the centre of its lowest unfolded valley. Its valence edge comes from the centre of its cell's three top levels, split again by the standard three-band formula, with its parents' calculated splitting under this strain and the cell's own strength of spin–orbit coupling.", "check_against_measurements": {"summary": "Against 14 measured junctions between families, the barrier for holes missed by 0.38 eV on average and by up to 0.75. Ten have germanium or its tin alloy as one side, six of them from one laboratory, and all ten steps came out too large in size. Only two join a III–V to a II–VI, and both came out about 0.2 eV too small. The other two, with silicon and copper chloride, came out 0.6 eV too small, and silicon-rich layers were left out of these rules after that was seen. Ten were measured on (001), where the offset depends on the interface's make-up, and all were calculated on (110). Barriers for electrons missed by 0.34 on average, their changes were no better than predicting none, and the gaps weren't scored.", "properties": {"barrier for holes": {"bar": "missed, with values 0.38 eV off on average against a bar of 0.34, though its error in a change is 0.17 where predicting no change has 0.49", "least_change_taken_as_resolved": "0.65 eV"}}, "failed": {"barrier for electrons": "an error in a change of 0.34 eV, against a bar of 0.17 and 0.33 for predicting no change"}}, "limits": "The atoms are at rest and the interfaces abrupt. Each layer is taken as coherent and uniform, whether or not it could be grown so. This method's gaps are mostly too small, by up to about 0.3 eV in cubic III–V compounds, 0.5 in cubic II–VI ones and 0.9 in ZnO, so it can close a narrow gap that is really open. Real interfaces between families mix and dope each other, which is left out. Against the centre of the top levels in cells of 256 atoms, in r²SCAN without spin–orbit coupling, an alloy's valence edge was mostly within 0.04 eV, but up to 0.12 too low in alloys of very unlike anions, whose highest, partly localised level lay up to 0.18 above it. The small cell also mixes the valleys, so the conduction edge can lie 0.3 eV above the cell's lowest level, and is then uncertain by about 0.1.", "definition": "A barrier is the step in energy that a carrier meets in passing from the first layer into the second, as the mean of the superlattice's two interfaces. For electrons it is the second layer's conduction edge less the first's, and for holes the first layer's valence edge less the second's.", "barriers_eV": {"HSE06": {"electrons": -0.017, "holes": -0.588}, "HSE06 with spin–orbit coupling": {"electrons": -0.017, "holes": -0.568}}, "alignment_as_calculated": "of type I, with both carriers in the second layer, though its smaller barrier is near enough to zero for the method's error to change the type", "first_layer": {"material": "GaAs", "cell": "four atoms", "unstrained_a_by_Vegards_law_A": 5.651, "mean_strain_in_plane_percent": 0.0, "strain_along_growth_axis_percent": -0.0, "mean_tensile_stress_in_plane_GPa": -0.0, "mean_bond_lengths_A": {"Ga–As": 2.447}, "band_gap_eV": {"HSE06": 1.412, "HSE06 with spin–orbit coupling": 1.304}, "HSE06_valleys_above_conduction_edge_eV": {"Γ": [-0.0], "L": [0.35, 0.35, 0.35, 0.35], "Δ": [0.62, 0.62, 0.62], "X": [0.65, 0.65, 0.65]}, "r2SCAN_splitting_of_top_two_valence_bands_eV": 0.0, "structure_before_relaxing": {"cell_A": [[3.996, 0.0, 0.0], [0.0, 5.651, 0.0], [0.0, 0.0, 3.996]], "symbols": ["Ga", "As", "Ga", "As"], "positions_A": [[0.0, 0.0, 0.999], [0.0, 1.413, 2.997], [1.998, 2.826, 2.997], [1.998, 4.238, 0.999]]}, "structure_after_relaxing": {"cell_A": [[3.996, 0.0, 0.0], [0.0, 5.651, 0.0], [0.0, 0.0, 3.996]], "symbols": ["Ga", "As", "Ga", "As"], "positions_A": [[0.0, 0.0, 0.999], [0.0, 1.413, 2.997], [1.998, 2.826, 2.997], [1.998, 4.238, 0.999]]}}, "second_layer": {"material": "Si0.03125Ge0.96875", "cell": "one special quasirandom structure of 32 atoms", "unstrained_a_by_Vegards_law_A": 5.643, "mean_strain_in_plane_percent": 0.14, "strain_along_growth_axis_percent": -0.04, "mean_tensile_stress_in_plane_GPa": 0.2, "mean_bond_lengths_A": {"Ge–Ge": 2.448, "Si–Ge": 2.409}, "band_gap_eV": {"HSE06": 0.808, "HSE06 with spin–orbit coupling": 0.72}, "HSE06_valleys_above_conduction_edge_eV": {"L": [0.0, 0.0, 0.02, 0.02], "Γ": [0.15], "Δ": [0.23, 0.23, 0.23], "X": [0.4, 0.4, 0.39]}, "splitting_of_top_two_valence_bands_from_its_parents_under_this_strain_eV": 0.011, "small_cells_own_highest_level_above_the_valence_edge_eV": 0.0, "structure_before_relaxing": {"cell_A": [[7.992, 0.0, 0.0], [0.0, 11.302, 0.0], [0.0, 0.0, 7.974]], "symbols": ["Si", "Ge", "Ge", "Ge", "Ge", "Ge", "Ge", "Ge", "Ge", "Ge", "Ge", "Ge", "Ge", "Ge", "Ge", "Ge", "Ge", "Ge", "Ge", "Ge", "Ge", "Ge", "Ge", "Ge", "Ge", "Ge", "Ge", "Ge", "Ge", "Ge", "Ge", "Ge"], "positions_A": [[0.0, 0.0, 0.997], [0.0, 1.413, 2.99], [1.998, 2.826, 2.99], [1.998, 4.238, 0.997], [0.0, 0.0, 4.984], [0.0, 1.413, 6.977], [1.998, 2.826, 6.977], [1.998, 4.238, 4.984], [0.0, 5.651, 0.997], [0.0, 7.064, 2.99], [1.998, 8.476, 2.99], [1.998, 9.889, 0.997], [0.0, 5.651, 4.984], [0.0, 7.064, 6.977], [1.998, 8.476, 6.977], [1.998, 9.889, 4.984], [3.996, 0.0, 0.997], [3.996, 1.413, 2.99], [5.994, 2.826, 2.99], [5.994, 4.238, 0.997], [3.996, 0.0, 4.984], [3.996, 1.413, 6.977], [5.994, 2.826, 6.977], [5.994, 4.238, 4.984], [3.996, 5.651, 0.997], [3.996, 7.064, 2.99], [5.994, 8.476, 2.99], [5.994, 9.889, 0.997], [3.996, 5.651, 4.984], [3.996, 7.064, 6.977], [5.994, 8.476, 6.977], [5.994, 9.889, 4.984]]}, "structure_after_relaxing": {"cell_A": [[7.992, 0.0, 0.0], [0.0, 11.302, 0.0], [0.0, 0.0, 7.977]], "symbols": ["Si", "Ge", "Ge", "Ge", "Ge", "Ge", "Ge", "Ge", "Ge", "Ge", "Ge", "Ge", "Ge", "Ge", "Ge", "Ge", "Ge", "Ge", "Ge", "Ge", "Ge", "Ge", "Ge", "Ge", "Ge", "Ge", "Ge", "Ge", "Ge", "Ge", "Ge", "Ge"], "positions_A": [[-0.0, -0.001, 0.997], [-0.0, 1.39, 2.964], [1.993, 2.818, 2.987], [1.998, 4.239, 0.997], [0.0, -0.001, 4.986], [-0.0, 1.39, 7.008], [1.993, 2.818, 6.984], [1.993, 4.232, 4.986], [0.0, 5.65, 0.997], [-0.0, 7.065, 2.992], [1.993, 8.483, 2.987], [1.97, 9.913, 0.997], [-0.0, 5.65, 4.986], [0.0, 7.065, 6.98], [1.993, 8.483, 6.985], [1.997, 9.89, 4.986], [3.996, -0.001, 0.997], [3.996, 1.414, 2.991], [5.999, 2.818, 2.987], [5.994, 4.239, 0.997], [3.996, -0.0, 4.986], [3.996, 1.414, 6.981], [5.999, 2.818, 6.984], [5.999, 4.232, 4.986], [3.996, 5.651, 0.997], [3.996, 7.071, 2.988], [5.998, 8.483, 2.987], [6.021, 9.913, 0.997], [3.996, 5.65, 4.986], [3.996, 7.071, 6.984], [5.998, 8.483, 6.985], [5.994, 9.89, 4.986]]}}, "superlattice_before_relaxing": {"cell_A": [[7.992, 0.0, 0.0], [0.0, 11.302, 0.0], [0.0, 0.0, 31.938]], "symbols": ["Ga", "As", "Ga", "As", "Ga", "As", "Ga", "As", "Ga", "As", "Ga", "As", "Ga", "As", "Ga", "As", "Ga", "As", "Ga", "As", "Ga", "As", "Ga", "As", "Ga", "As", "Ga", "As", "Ga", "As", "Ga", "As", "Ga", "As", "Ga", "As", "Ga", "As", "Ga", "As", "Ga", "As", "Ga", "As", "Ga", "As", "Ga", "As", "Ga", "As", "Ga", "As", "Ga", "As", "Ga", "As", "Ga", "As", "Ga", "As", "Ga", "As", "Ga", "As", "Si", "Ge", "Ge", "Ge", "Ge", "Ge", "Ge", "Ge", "Ge", "Ge", "Ge", "Ge", "Ge", "Ge", "Ge", "Ge", "Ge", "Ge", "Ge", "Ge", "Ge", "Ge", "Ge", "Ge", "Ge", "Ge", "Ge", "Ge", "Ge", "Ge", "Ge", "Ge", "Si", "Ge", "Ge", "Ge", "Ge", "Ge", "Ge", "Ge", "Ge", "Ge", "Ge", "Ge", "Ge", "Ge", "Ge", "Ge", "Ge", "Ge", "Ge", "Ge", "Ge", "Ge", "Ge", "Ge", "Ge", "Ge", "Ge", "Ge", "Ge", "Ge", "Ge", "Ge"], "positions_A": [[0.0, 0.0, 0.999], [0.0, 1.413, 2.997], [1.998, 2.826, 2.997], [1.998, 4.238, 0.999], [0.0, 0.0, 4.995], [0.0, 1.413, 6.993], [1.998, 2.826, 6.993], [1.998, 4.238, 4.995], [0.0, 0.0, 8.991], [0.0, 1.413, 10.989], [1.998, 2.826, 10.989], [1.998, 4.238, 8.991], [0.0, 0.0, 12.987], [0.0, 1.413, 14.984], [1.998, 2.826, 14.984], [1.998, 4.238, 12.987], [0.0, 5.651, 0.999], [0.0, 7.064, 2.997], [1.998, 8.476, 2.997], [1.998, 9.889, 0.999], [0.0, 5.651, 4.995], [0.0, 7.064, 6.993], [1.998, 8.476, 6.993], [1.998, 9.889, 4.995], [0.0, 5.651, 8.991], [0.0, 7.064, 10.989], [1.998, 8.476, 10.989], [1.998, 9.889, 8.991], [0.0, 5.651, 12.987], [0.0, 7.064, 14.984], [1.998, 8.476, 14.984], [1.998, 9.889, 12.987], [3.996, 0.0, 0.999], [3.996, 1.413, 2.997], [5.994, 2.826, 2.997], [5.994, 4.238, 0.999], [3.996, 0.0, 4.995], [3.996, 1.413, 6.993], [5.994, 2.826, 6.993], [5.994, 4.238, 4.995], [3.996, 0.0, 8.991], [3.996, 1.413, 10.989], [5.994, 2.826, 10.989], [5.994, 4.238, 8.991], [3.996, 0.0, 12.987], [3.996, 1.413, 14.984], [5.994, 2.826, 14.984], [5.994, 4.238, 12.987], [3.996, 5.651, 0.999], [3.996, 7.064, 2.997], [5.994, 8.476, 2.997], [5.994, 9.889, 0.999], [3.996, 5.651, 4.995], [3.996, 7.064, 6.993], [5.994, 8.476, 6.993], [5.994, 9.889, 4.995], [3.996, 5.651, 8.991], [3.996, 7.064, 10.989], [5.994, 8.476, 10.989], [5.994, 9.889, 8.991], [3.996, 5.651, 12.987], [3.996, 7.064, 14.984], [5.994, 8.476, 14.984], [5.994, 9.889, 12.987], [7.992, 11.301, 16.981], [-0.0, 1.39, 18.947], [1.993, 2.818, 18.971], [1.998, 4.239, 16.981], [0.0, 11.301, 20.969], [7.992, 1.39, 22.991], [1.993, 2.818, 22.968], [1.993, 4.232, 20.969], [0.0, 5.65, 16.981], [7.992, 7.065, 18.975], [1.993, 8.483, 18.971], [1.97, 9.913, 16.981], [7.992, 5.65, 20.969], [0.0, 7.065, 22.964], [1.993, 8.483, 22.968], [1.997, 9.89, 20.969], [3.996, 11.301, 16.981], [3.996, 1.414, 18.974], [5.999, 2.818, 18.971], [5.994, 4.239, 16.981], [3.996, 11.302, 20.969], [3.996, 1.414, 22.964], [5.999, 2.818, 22.968], [5.999, 4.232, 20.969], [3.996, 5.651, 16.981], [3.996, 7.071, 18.971], [5.998, 8.483, 18.971], [6.021, 9.913, 16.981], [3.996, 5.65, 20.969], [3.996, 7.071, 22.968], [5.998, 8.483, 22.968], [5.994, 9.89, 20.969], [7.992, 11.301, 24.958], [-0.0, 1.39, 26.925], [1.993, 2.818, 26.948], [1.998, 4.239, 24.958], [0.0, 11.301, 28.947], [7.992, 1.39, 30.969], [1.993, 2.818, 30.945], [1.993, 4.232, 28.947], [0.0, 5.65, 24.958], [7.992, 7.065, 26.952], [1.993, 8.483, 26.948], [1.97, 9.913, 24.958], [7.992, 5.65, 28.947], [0.0, 7.065, 30.941], [1.993, 8.483, 30.945], [1.997, 9.89, 28.947], [3.996, 11.301, 24.958], [3.996, 1.414, 26.952], [5.999, 2.818, 26.948], [5.994, 4.239, 24.958], [3.996, 11.302, 28.947], [3.996, 1.414, 30.942], [5.999, 2.818, 30.945], [5.999, 4.232, 28.947], [3.996, 5.651, 24.958], [3.996, 7.071, 26.948], [5.998, 8.483, 26.948], [6.021, 9.913, 24.958], [3.996, 5.65, 28.947], [3.996, 7.071, 30.945], [5.998, 8.483, 30.945], [5.994, 9.89, 28.947]]}, "superlattice_after_relaxing": {"cell_A": [[7.992, 0.0, 0.0], [0.0, 11.302, 0.0], [0.0, 0.0, 31.938]], "symbols": ["Ga", "As", "Ga", "As", "Ga", "As", "Ga", "As", "Ga", "As", "Ga", "As", "Ga", "As", "Ga", "As", "Ga", "As", "Ga", "As", "Ga", "As", "Ga", "As", "Ga", "As", "Ga", "As", "Ga", "As", "Ga", "As", "Ga", "As", "Ga", "As", "Ga", "As", "Ga", "As", "Ga", "As", "Ga", "As", "Ga", "As", "Ga", "As", "Ga", "As", "Ga", "As", "Ga", "As", "Ga", "As", "Ga", "As", "Ga", "As", "Ga", "As", "Ga", "As", "Si", "Ge", "Ge", "Ge", "Ge", "Ge", "Ge", "Ge", "Ge", "Ge", "Ge", "Ge", "Ge", "Ge", "Ge", "Ge", "Ge", "Ge", "Ge", "Ge", "Ge", "Ge", "Ge", "Ge", "Ge", "Ge", "Ge", "Ge", "Ge", "Ge", "Ge", "Ge", "Si", "Ge", "Ge", "Ge", "Ge", "Ge", "Ge", "Ge", "Ge", "Ge", "Ge", "Ge", "Ge", "Ge", "Ge", "Ge", "Ge", "Ge", "Ge", "Ge", "Ge", "Ge", "Ge", "Ge", "Ge", "Ge", "Ge", "Ge", "Ge", "Ge", "Ge", "Ge"], "positions_A": [[0.0, -0.024, 0.971], [0.0, 1.328, 3.015], [1.998, 2.738, 3.005], [1.998, 4.195, 1.026], [0.0, -0.074, 5.014], [0.0, 1.34, 7.01], [1.998, 2.753, 6.996], [1.998, 4.164, 4.997], [0.0, -0.072, 9.008], [-0.0, 1.341, 11.008], [1.998, 2.752, 10.983], [1.997, 4.166, 8.989], [-0.0, -0.09, 12.997], [-0.0, 1.348, 14.999], [1.997, 2.798, 15.014], [1.996, 4.155, 12.978], [0.0, 5.627, 0.978], [0.0, 6.98, 3.019], [1.998, 8.39, 3.006], [1.998, 9.846, 1.025], [0.0, 5.576, 5.014], [0.0, 6.992, 7.007], [1.998, 8.404, 6.996], [1.998, 9.816, 4.997], [0.0, 5.579, 9.001], [0.0, 6.99, 10.997], [1.998, 8.4, 10.98], [1.998, 9.818, 8.99], [-0.0, 5.565, 12.988], [-0.0, 7.026, 14.96], [1.993, 8.465, 15.014], [1.999, 9.808, 12.971], [3.996, -0.023, 0.977], [3.996, 1.329, 3.018], [5.994, 2.738, 3.005], [5.994, 4.195, 1.026], [3.996, -0.074, 5.014], [3.996, 1.341, 7.007], [5.994, 2.753, 6.996], [5.994, 4.164, 4.997], [3.996, -0.072, 9.001], [3.996, 1.342, 10.996], [5.994, 2.752, 10.983], [5.994, 4.166, 8.989], [3.996, -0.085, 12.984], [3.996, 1.371, 14.959], [5.995, 2.798, 15.014], [5.996, 4.155, 12.978], [3.996, 5.627, 0.976], [3.996, 6.979, 3.018], [5.994, 8.39, 3.006], [5.993, 9.846, 1.025], [3.996, 5.576, 5.014], [3.996, 6.992, 7.008], [5.994, 8.404, 6.996], [5.994, 9.816, 4.997], [3.996, 5.578, 9.002], [3.996, 6.987, 11.001], [5.993, 8.4, 10.98], [5.994, 9.818, 8.989], [3.996, 5.567, 12.997], [3.996, 7.037, 14.968], [5.999, 8.465, 15.014], [5.993, 9.808, 12.971], [7.992, 11.336, 16.994], [-0.0, 1.471, 18.929], [1.991, 2.902, 18.97], [1.998, 4.268, 16.949], [-0.0, 11.376, 20.951], [7.992, 1.463, 22.975], [1.993, 2.892, 22.968], [1.993, 4.305, 20.971], [-0.0, 5.676, 17.006], [7.992, 7.151, 18.962], [1.993, 8.569, 18.969], [1.962, 9.946, 16.949], [7.992, 5.724, 20.954], [-0.0, 7.138, 22.951], [1.993, 8.557, 22.968], [1.997, 9.964, 20.97], [3.996, 11.322, 17.006], [3.996, 1.5, 18.959], [6.0, 2.902, 18.97], [5.993, 4.268, 16.949], [3.996, 11.376, 20.953], [3.996, 1.488, 22.951], [5.999, 2.892, 22.968], [5.999, 4.305, 20.971], [3.996, 5.677, 17.009], [3.996, 7.158, 18.958], [5.999, 8.569, 18.969], [6.029, 9.946, 16.949], [3.996, 5.724, 20.954], [3.996, 7.145, 22.954], [5.998, 8.557, 22.968], [5.995, 9.964, 20.97], [7.992, 11.376, 24.94], [-0.0, 1.463, 26.903], [1.992, 2.892, 26.952], [1.998, 4.313, 24.96], [0.0, 11.389, 28.928], [7.992, 1.441, 30.962], [1.998, 2.851, 30.91], [1.995, 4.322, 28.948], [-0.0, 5.725, 24.948], [7.992, 7.141, 26.941], [1.993, 8.561, 26.953], [1.969, 9.988, 24.958], [7.992, 5.738, 28.94], [0.0, 7.09, 30.973], [1.999, 8.499, 30.912], [1.997, 9.976, 28.954], [3.996, 11.376, 24.946], [3.996, 1.488, 26.94], [6.0, 2.892, 26.952], [5.993, 4.313, 24.96], [3.996, 11.389, 28.941], [3.996, 1.441, 30.972], [5.993, 2.851, 30.91], [5.996, 4.322, 28.948], [3.996, 5.726, 24.946], [3.996, 7.151, 26.933], [5.999, 8.561, 26.953], [6.023, 9.988, 24.958], [3.996, 5.737, 28.93], [3.996, 7.087, 30.967], [5.993, 8.499, 30.912], [5.994, 9.976, 28.954]]}, "run_times": ["r²SCAN+rVV10 relaxation of a strained layer in VASP, 2 runs (4 to 32 atoms): 31 to 2,545 s each on 16 vCPUs (AMD EPYC).", "r²SCAN and HSE06 levels of a strained layer in VASP, 2 runs (4 to 32 atoms): 118 to 3,695 s each on 16 vCPUs (AMD EPYC).", "r²SCAN levels of a strained layer, without and with spin–orbit coupling, in VASP, 2 runs (4 to 32 atoms): 30 to 859 s each on 16 vCPUs (AMD EPYC, Intel Xeon).", "r²SCAN relaxation of the superlattice in VASP (128 atoms): 1,748 s on 60 vCPUs (AMD EPYC)."]}